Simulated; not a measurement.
{"formula": "La2AsTe", "space_group": "P4/mmm", "property": "relaxed structure and formation energy", "method": {"name": "r²SCAN+rVV10", "program": "dft"}, "notes": ["A learned potential took the relaxation's first steps, and DFT finished it. No distortion of lower symmetry was looked for, except any that an order of spins or orbitals brings, so the crystal may be unstable against one.", "The values with spin–orbit coupling rest on a further run, with no atom moved. All the others leave it out.", "The hull is built from a list of measured and predicted phases of these elements, in the same method. Most of those were relaxed by a learned potential and then loosely by DFT, which in a few left the potential's cell as it was.", "The states at the Fermi level are averaged over about 0.1 eV.", "A label such as La1 counts that element's sites, in the structure's order.", "The formation energy is relative to double hcp La, grey As and trigonal Te."], "values": {"formation_energy_eV_per_atom": -1.831, "energy_above_hull_meV_per_atom": 74, "cohesive_energy_eV_per_atom": 5.34, "band_gap_eV": 0.0, "states_at_fermi_level_per_eV_per_atom": 0.38, "unenhanced_sommerfeld_coefficient_mJ_per_K2_per_mol_of_atoms": 0.89, "density_g_per_cm3": 6.32, "volume_Å3_per_atom": 31.55, "magnetic_order": "none", "formation_energy_with_spin_orbit_eV_per_atom": -1.829, "band_gap_with_spin_orbit_eV": 0.0, "states_at_fermi_level_with_spin_orbit_per_eV_per_atom": 0.38, "dimensions_of_bonding": 3, "is_polar": false, "nearest_neighbours_Å": {"La–As": 3.16, "La–Te": 3.16}, "neighbours": {"La1": "2 As at 3.16 Å and 4 Te at 3.16 Å [LaAs₂Te₄ octahedron]", "La2": "2 Te at 3.16 Å and 4 As at 3.16 Å [LaTe₂As₄ octahedron]", "As": "6 La at 3.16 Å", "Te": "6 La at 3.16 Å"}, "lowest_mixture_of_other_formulas": [{"formula": "La3AsTe2", "space_group": "C2/m", "share_of_atoms": 0.5, "formation_energy_eV_per_atom": -1.887, "structure_is_from": "Alexandria"}, {"formula": "La3As2Te", "space_group": "P-3m1", "share_of_atoms": 0.5, "formation_energy_eV_per_atom": -1.896, "structure_is_from": "OQMD"}], "energy_above_that_mixture_meV_per_atom": 60}, "structure": {"cell": {"a": 4.469, "c": 6.318}, "sites": [["La", "1a", 0, 0, 0], ["La", "1d", 0.5, 0.5, 0.5], ["As", "1b", 0, 0, 0.5], ["Te", "1c", 0.5, 0.5, 0]], "relaxed_in": "r²SCAN+rVV10", "before_relaxation": {"source": "a calculated one from the Alexandria database", "space_group": "P4/mmm", "cell": {"a": 4.479, "c": 6.337}, "sites": [["La", "1a", 0, 0, 0], ["La", "1d", 0.5, 0.5, 0.5], ["As", "1b", 0, 0, 0.5], ["Te", "1c", 0.5, 0.5, 0]]}}, "notes_on_the_results": {"notes": ["Through its 2 As and 4 Te, La1 shares edges with 12 La, and corners with 6 La (La–As/Te–La 180°). Through its 4 As and 2 Te, La2 shares edges with 12 La, and corners with 6 La (La–Te/As–La 180°).", "The crystal lies 74 meV per atom above another structure of this formula, one from Alexandria in space group R-3m. That structure has a formation energy of −1.906 eV per atom and 31.5 Å³ per atom, and is listed with 4 atoms in its primitive cell. On its own mesh of k-points, that structure's gap is zero in r²SCAN+rVV10.", "No lower state came from starting with parallel or opposed spins."], "on_the_method": {"known_error": "On compounds with a large volume per atom in our tests, it missed measured formation enthalpies by 0.06 eV per atom and volumes by 1.7% on average. Its competing phases and elements may have used any of our builds. Put on one zero, their energies agreed within 0.13 meV per atom in nine of ten, but about one magnetic run in fifty ended in another state."}}, "run_times": {"relaxation_and_ground_state": ["The learned potential PET-MAD, first guess at the structure, which DFT may not use (4 atoms): 13 s on 4 vCPUs (AMD EPYC).", "r²SCAN+rVV10 single point, 9 runs: from 7 s (4 atoms, 256 k-points, light settings) to 21 s (8 atoms, 128 k-points, spin-polarised, light settings) on 4 vCPUs (Intel Xeon), summing to 2.1 min.", "r²SCAN+rVV10 relaxation (4 atoms, 294 k-points, 4 steps): 14 s on 4 vCPUs (Intel Xeon).", "r²SCAN+rVV10 relaxation (4 atoms, 1,694 k-points, 4 steps): 17 s on 16 vCPUs (Intel Xeon).", "r²SCAN+rVV10 single point with band energies (4 atoms, 392 k-points, bands at 186 k-points): 15 s on 4 vCPUs (Intel Xeon).", "r²SCAN+rVV10 single point with density of states (4 atoms, 1,521 k-points): 24 s on 4 vCPUs (Intel Xeon).", "r²SCAN+rVV10+SOC single point with density of states (4 atoms, 1,521 k-points): 21 s on 16 vCPUs (Intel Xeon).", "Together these used 23 vCPU-minutes."]}}